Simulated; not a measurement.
{"formula": "PbTeO3", "space_group": "P4_1", "property": "point defect", "of": {"defect": "Pb on Te's site"}, "method": {"name": "HSE06 supercell at one k-point, with the atoms held where r²SCAN left them after a search in PBEsol, and corrected for its size", "program": "VASP 6.6.1, with our DFT code for the band gap and the permittivities, and pydefect 0.10.1 for the correction"}, "notes": ["Charges from +2 to −2 were calculated, in a supercell of 80 atoms whose images lie 10.7 Å apart. There, at one mean-value k-point, away from Γ, VASP relaxed 16 defect structures with PBEsol, and then, with r²SCAN, the best at each charge that the defect held. A relaxation stops, often at its first step in the second functional, once it is predicted to gain under 4 meV more in the first or 8 meV in the second, and that gain is counted. One that runs out of steps may have up to 50 meV left. The size correction (after Kumagai and Oba) uses a static permittivity of 22 to 28 by axis.", "This Pb has no valence electron left to give once the defect's charge is 0, so at +2 the further holes are on the host's atoms. Only the nearest neighbours are listed, so longer bonds may be left out.", "In such a compound of Pb, HSE06's gap may be too wide as well as too narrow, and the levels' depths err with it.", "The remaining notes are on the crystal's structure and ground state.", "The gap in r²SCAN is typically 20 to 30% too narrow, by our tests.", "With spin–orbit coupling a gap in r²SCAN is usually too narrow, so it needn't be nearer the real one than the gap without."], "structure": {"cell": {"a": 5.363, "c": 11.998}, "sites": [["Pb", "4a", 0.2442, 0.2441, 0], ["Te", "4a", 0.2497, 0.2562, 0.4913], ["O", "4a", 0.018, 0.6143, 0.3387], ["O", "4a", 0.0634, 0.8801, 0.9521], ["O", "4a", 0.1215, 0.4773, 0.5976]], "relaxed_in": "r²SCAN", "starting_structure": "a calculated one from the Materials Project"}, "values": {"host_band_gap_eV": 3.82, "stable_charges": [2, 0, -2], "further_charges_may_be_stable": true, "transition_levels": [{"charges": "+2/0", "above_valence_band_eV": 0.64, "below_conduction_band_eV": 3.18}, {"charges": "0/-2", "above_valence_band_eV": 1.49, "below_conduction_band_eV": 2.34}]}, "ground_state": {"method": "r²SCAN", "program": "our DFT code", "energy_above_hull_meV_per_atom": 0, "magnetic_order": "none"}, "notes_on_the_results": {"notes": ["VASP then ran HSE06 on six of the defect's structures and on the perfect cell, with the atoms held. Those are the states that were stable in r²SCAN or might become so, and the hybrid hasn't tested any other charge. The valence-band top is the perfect cell's highest level, moved by r²SCAN's step from its k-point to the true top, and the gap of 3.8 eV is HSE06's by our DFT code. These values leave out spin–orbit coupling, which narrows the ground state's gap by 0.19 eV.", "As the Fermi level rises through the gap, the defect's charge goes from +2 to 0, then −2. (+2/0) lies 0.64 eV above the valence-band top and 3.18 eV below the conduction-band bottom. It takes more than one electron at once, but there the charge +1 lies 0.07 eV higher, so near that a negative U isn't shown. (0/−2) lies 1.49 eV above the valence-band top and 2.34 eV below the conduction-band bottom. It takes more than one electron at once (negative U), and there the charge −1 lies 0.19 eV higher.", "Counting from the valence-band top, the study from r²SCAN's energies, in the same gap, has (+2/0) at 0.64 eV; (0/−2) at 1.46 eV.", "At a charge of −2, it has 3 O at 2.21 to 2.30 Å, where Te had 3 O at 1.88 Å. At a charge of 0, it has 5 O at 2.06 to 2.44 Å, where Te had 3 O at 1.88 Å, and lies 0.4 Å off the site. At a charge of +2, it has 5 O at 2.05 to 2.36 Å, where Te had 3 O at 1.88 Å, and lies 0.3 Å off the site, and 4 O atoms have moved 0.6 to 0.7 Å off their sites."], "on_the_method": {"known_error": "This sort of defect wasn't checked systematically, but donors' levels deeper than 0.1 eV were 0.3 eV from measured ones on average, and anion vacancies' 0.5 eV."}}, "run_times": {"this_property": ["Our DFT code, r²SCAN single point (20 atoms, 36 k-points): 16 s on 4 vCPUs (Intel Xeon 6975P-C).", "Our DFT code, HSE06 single point with band energies (20 atoms, 16 k-points, bands at 3 k-points): 86 s on 16 vCPUs (Intel Xeon).", "Our DFT code, r²SCAN single point with band energies (20 atoms, 64 k-points, bands at 4 k-points): 12 s on 4 vCPUs (AMD EPYC 9R45).", "Our DFT code, r²SCAN DFPT Γ-point phonons, permittivity and Born charges with their ground state (20 atoms, 36 k-points, further k-points of its own for the field's response): 4.5 min on 4 vCPUs (Intel Xeon Platinum 8375C).", "pydefect, finite-size charge corrections, 29 runs: 2 to 7 s each on 4 vCPUs (AMD EPYC), summing to 89 s.", "Its runs, timed or not, include those on the perfect crystal, and the semilocal search for the defect's structures."]}}